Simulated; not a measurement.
{"formula": "C11H23FeN2SSi2", "space_group": "P-1", "property": "orbital make-up of the electronic states", "method": {"name": "r²SCAN+rVV10, with Löwdin's projections of the states", "program": "our DFT code", "known_error": "In our tests on 61 crystals, our DFT code and VASP agreed within 0.05 eV on a centre and 1 point on a share nine times in ten, but another choice of orbitals often changes a share by 10 to 60% of itself, and typically moves a centre by 0.1 eV, or by 0.3 for an early metal's d and 0.7 for a metal's p."}, "notes": ["Our DFT code projects the states on free atoms' orbitals, made orthogonal by Löwdin's method, and our own script averages over energy, so counts and shares are approximate.", "A shell's centre is the mean energy of the middle 80% of its filled states, over all its element's atoms, and its marks are the means around their 10% and 90% points. Its count includes its share of the bonds, so a formally empty shell has one too.", "Energies are from the valence-band top, and states are counted down to −12 eV. A shell may have gaps between its marks, so its centre is a mean and needn't be a level. Weight in a distant band can pull a mark far out, and the centre too.", "The shares of the highest filled and the lowest empty state are means over any states that are degenerate with them. Those within 0.3 eV can differ, since a flatter band nearby can outweigh that state.", "The rest of the states lies in shells that aren't named, such as most elements' outer s, or in no orbital, as between the atoms. Most metals' empty p shells aren't projected on, so their neighbours' counts and shares take in part of that weight.", "The remaining notes are on the crystal's structure and ground state.", "Without a U, the gap in r²SCAN+rVV10 of a compound with moments on an open d shell can be several times too narrow.", "r²SCAN+rVV10 can choose the wrong magnetic order, or give one to a crystal that really has none."], "caution": "Some of these results are doubtful; see the notes after them.", "structure": {"cell": {"a": 8.963, "b": 9.086, "c": 11.235, "alpha": 106.25, "beta": 95.13, "gamma": 115.11}, "sites": [["N", "2i", 0.2128, 0.1801, 0.2813], ["N", "2i", 0.2503, 0.3706, 0.0816], ["H", "2i", 0.0469, 0.5095, 0.4171], ["H", "2i", 0.0119, 0.6176, 0.747], ["H", "2i", 0.0803, 0.0012, 0.5818], ["H", "2i", 0.0638, 0.2998, 0.9247], ["H", "2i", 0.1122, 0.8155, 0.3083], ["H", "2i", 0.1538, 0.845, 0.5453], ["H", "2i", 0.1776, 0.9645, 0.7068], ["H", "2i", 0.2022, 0.5343, 0.3288], ["H", "2i", 0.1834, 0.4472, 0.6119], ["H", "2i", 0.1835, 0.7874, 0.1651], ["H", "2i", 0.2078, 0.5802, 0.8882], ["H", "2i", 0.2516, 0.2892, 0.6015], ["H", "2i", 0.3037, 0.804, 0.3054], ["H", "2i", 0.3752, 0.4772, 0.5674], ["H", "2i", 0.3837, 0.1303, 0.5448], ["H", "2i", 0.3948, 0.8997, 0.7504], ["H", "2i", 0.3878, 0.2538, 0.7893], ["H", "2i", 0.4473, 0.4609, 0.2365], ["H", "2i", 0.4129, 0.7187, 0.762], ["H", "2i", 0.4373, 0.8578, 0.514], ["H", "2i", 0.4619, 0.0747, 0.1176], ["H", "2i", 0.4905, 0.8085, 0.034], ["H", "2i", 0.4732, 0.6759, 0.474], ["Fe", "2i", 0.1188, 0.1307, 0.1061], ["Si", "2i", 0.1178, 0.2688, 0.3871], ["Si", "2i", 0.346, 0.0943, 0.3121], ["C", "2i", 0.0857, 0.4387, 0.3413], ["C", "2i", 0.0936, 0.9016, 0.6113], ["C", "2i", 0.1849, 0.4031, 0.9858], ["C", "2i", 0.2242, 0.8528, 0.2686], ["C", "2i", 0.2456, 0.38, 0.5575], ["C", "2i", 0.2663, 0.5588, 0.9658], ["C", "2i", 0.4006, 0.4931, 0.1602], ["C", "2i", 0.4225, 0.6854, 0.047], ["C", "2i", 0.464, 0.1828, 0.4839], ["C", "2i", 0.4906, 0.6514, 0.1455], ["C", "2i", 0.4851, 0.8576, 0.7799], ["S", "2i", 0.152, 0.9419, 0.9539]], "relaxed_in": "r²SCAN+rVV10", "starting_structure": "a measured one from the Crystallography Open Database"}, "values": {"filled_shells": {"N 2p": {"electrons_per_atom": 4.1, "centre_eV": -3.85, "lower_mark_eV": -8.3, "upper_mark_eV": -0.3}, "H 1s": {"electrons_per_atom": 0.7, "centre_eV": -5.09, "lower_mark_eV": -10.1, "upper_mark_eV": -3.1}, "Fe 3d": {"electrons_per_atom": 6.2, "centre_eV": -3.1, "lower_mark_eV": -4.9, "upper_mark_eV": -0.4}, "Si 3p": {"electrons_per_atom": 1.5, "centre_eV": -3.21, "lower_mark_eV": -8.0, "upper_mark_eV": -1.6}, "C 2p": {"electrons_per_atom": 3.3, "centre_eV": -4.43, "lower_mark_eV": -8.1, "upper_mark_eV": -1.8}, "S 3p": {"electrons_per_atom": 4.8, "centre_eV": -1.59, "lower_mark_eV": -4.0, "upper_mark_eV": -0.1}}, "shares_within_0.3_eV_of_the_valence_band_top_percent": {"S 3p": 31, "N 2p": 29, "Fe 3d": 21, "C 2p": 12, "H 1s": 1, "the rest": 6}, "shares_within_0.3_eV_of_the_conduction_band_bottom_percent": {"Fe 3d": 71, "S 3p": 12, "C 2p": 8, "N 2p": 5, "the rest": 3}, "shares_of_the_highest_filled_state_percent": {"N 2p": 37, "S 3p": 25, "Fe 3d": 16, "C 2p": 16, "H 1s": 1, "the rest": 5}, "shares_of_the_lowest_empty_state_percent": {"Fe 3d": 67, "S 3p": 15, "C 2p": 12, "N 2p": 2, "the rest": 2}}, "ground_state": {"method": "r²SCAN+rVV10", "program": "our DFT code", "energy_above_hull_meV_per_atom": 138, "magnetic_order": "antiferromagnetic"}, "notes_on_the_results": {"notes": ["What a shell has below the lowest energy that is counted, as in the 2s bands of N, O and F, is left out, so its count can be short. That limit may run through a band here, so the marks and centres of H 1s may depend on it.", "The remaining notes are on the crystal's structure and ground state.", "Its volume ends 6% smaller than in the measured structure from which it began. The calculation leaves out thermal and zero-point expansion."]}, "run_times": {"this_property": ["Our DFT code, r²SCAN+rVV10 single point with density of states (80 atoms, 48 k-points, 336-point k-mesh for the density of states, spin-polarised): 29 min on 16 vCPUs (Intel Xeon)."]}}